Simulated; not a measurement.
{"formula": "Y5Sc2", "space_group": "C2/c", "property": "electric field gradients and quadrupole couplings", "method": {"name": "r²SCAN", "program": "dft", "known_error": "In our tests on 74 crystals, none a known magnet or with a U, 83 quadrupole couplings lay typically 10% from the measured ones, but small ones can be far off, and in four salts with nearly degenerate d orbitals Fe's Mössbauer splittings were mostly 1.6 to 3 times too large."}, "notes": ["The gradients are for atoms at rest. Vzz is the tensor's principal value of largest size. A coupling is the size of eQVzz/h, for the isotope's tabulated quadrupole moment Q (Stone, IAEA, INDC(NDS)-0833, 2021). A site's number counts its element's sites in the structure's order.", "The gradients are those of the magnetic state, whose order, uneven filling of the orbitals or slight distortion can give a site a gradient or an asymmetry that the structure's symmetry forbids. Where it makes a site's atoms differ, the largest is given. An NQR line leaves out the hyperfine field of that order, which would split it.", "The remaining notes are on the crystal's structure and ground state.", "r²SCAN can give a metal moments that are too large, or that the real one lacks, and can choose the wrong order."], "caution": "Some of these results are doubtful; see the notes after them.", "values": {"sites": {"Y1": {"Vzz_1e21_V_per_m2": 1.45, "asymmetry": 0.65}, "Y2": {"Vzz_1e21_V_per_m2": 0.62, "asymmetry": 0.63}, "Y3": {"Vzz_1e21_V_per_m2": -0.55, "asymmetry": 0.68}, "Sc": {"Vzz_1e21_V_per_m2": 0.38, "asymmetry": 0.43, "Vzz_axis": "at 27° to its shortest bond (to Y)", "isotope": "45Sc", "quadrupole_coupling_size_MHz": 2.03, "highest_NQR_line_MHz": 0.427}}}, "structure": {"cell": {"a": 15.632, "b": 6.137, "c": 9.108, "beta": 94.11}, "sites": [["Y", "4e", 0, 0.178, 0.25], ["Y", "8f", 0.1373, 0.1716, 0.9616], ["Y", "8f", 0.216, 0.3395, 0.3219], ["Sc", "8f", 0.0698, 0.3368, 0.6071]], "relaxed_in": "r²SCAN", "starting_structure": "a calculated one from the Alexandria database"}, "ground_state": {"method": "r²SCAN", "program": "dft", "energy_above_hull_meV_per_atom": 30, "magnetic_order": "ferromagnetic", "kind_of_order_is_decided_in_this_method": false}, "notes_on_the_results": {"notes": ["At Y1, Y2 and Y3, a coarser mesh of k-points may change the gradient by up to a quarter, or by 0.04 × 10²¹ V/m² where it is small.", "The remaining notes are on the crystal's structure and ground state.", "The magnetic order is undecided, since the lowest states are too close to rank with confidence."]}, "run_times": {"this_property": ["r²SCAN single point with electric field gradients, 2 runs (14 atoms, spin-polarised): 67 s (240 k-points) and 2.1 min (480 k-points) on 16 vCPUs (AMD EPYC)."]}}